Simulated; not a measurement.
{"formula": "CoRuSi", "space_group": "Pnma", "property": "Bader charges", "method": {"name": "r²SCAN, with Bader's analysis of the density", "program": "our DFT code", "known_error": "In our tests on over 100 crystals, our DFT code's and VASP's mean charges of an element differed by 0.01 e in the median, and by about 0.3 e at most, in perchlorates, where our DFT code's match a calculation with all the electrons."}, "notes": ["A Bader charge is not an oxidation state: in a salt it's usually smaller, and in an alloy it also counts how the atoms share the space.", "Our own script averages the atoms' charges, and gives any maximum of the density on a bond between two like atoms of a non-metal or metalloid to those atoms.", "Electrons between the atoms, as in an electride, count as an atom's unless the density has a maximum there.", "The remaining notes are on the crystal's structure and ground state.", "r²SCAN puts the magnetic metals Cr, Fe and Co too low in energy beside many of their compounds, so one that has been made can seem unstable, most of all where that element is among its competing phases.", "r²SCAN can give a metal moments that are too large, or that the real one lacks, and can choose the wrong order."], "caution": "The crystal's structure or ground state is in some doubt; see the notes after the results.", "values": {"mean_charges_e": {"Co": 0.02, "Ru": -0.74, "Si": 0.72}, "mean_basin_volumes_Å3": {"Co": 10.6, "Ru": 15.6, "Si": 9.8}}, "structure": {"cell": {"a": 4.887, "b": 4.13, "c": 7.112}, "sites": [["Co", "4c", -0.0006, 0.25, 0.2234], ["Ru", "4c", 0.1705, 0.25, 0.5937], ["Si", "4c", 0.1817, 0.25, 0.9324]], "relaxed_in": "r²SCAN", "starting_structure": "a calculated one from the Alexandria database"}, "ground_state": {"method": "r²SCAN", "program": "our DFT code", "energy_above_hull_meV_per_atom": 101, "magnetic_order": "antiferromagnetic"}, "notes_on_the_results": {"notes": ["The remaining notes are on the crystal's structure and ground state.", "In its magnetic order, a distortion strains the crystal by up to 0.4% and shifts atoms by up to 0.03 Å, which is averaged out in the structure that is given."]}, "run_times": {"this_property": ["Our DFT code, r²SCAN single point with Bader charges (48 atoms, 180 k-points, spin-polarised): 9.0 min on 16 vCPUs (AMD EPYC)."]}}